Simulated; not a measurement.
{"formula": "LaCrAl11", "space_group": "C2/m", "property": "orbital make-up of the electronic states", "method": {"name": "r²SCAN, with Löwdin's projections of the states", "program": "our DFT code", "known_error": "In our tests on 61 crystals, our DFT code and VASP agreed within 0.05 eV on a centre and 1 point on a share nine times in ten, but another choice of orbitals often changes a share by 10 to 60% of itself, and typically moves a centre by 0.1 eV, or by 0.3 for an early metal's d and 0.7 for a metal's p."}, "notes": ["Our DFT code projects the states on free atoms' orbitals, made orthogonal by Löwdin's method, and our own script averages over energy, so counts and shares are approximate.", "A shell's centre is the mean energy of the middle 80% of its filled states, over all its element's atoms, and its marks are the means around their 10% and 90% points. Its count includes its share of the bonds, so a formally empty shell has one too.", "Energies are from the Fermi level, and states are counted down to −12 eV, or −17 for La 5d, Cr 3d and Al 3p. A shell may have gaps between its marks, so its centre is a mean and needn't be a level. Weight in a distant band can pull a mark far out, and the centre too.", "Densities of states are of both spins, and are converged to about 5%, except beside narrow peaks and in dips. Those at the Fermi level are averaged over about 0.1 eV, so beside a steep edge they take in its tail.", "The rest of the states lies in shells that aren't named, such as most elements' outer s, or in no orbital, as between the atoms. Most metals' empty p shells aren't projected on, so their neighbours' counts and shares take in part of that weight.", "The d shell of La is wide enough to take in part of the neighbours' states, so its weight in the filled states and at the Fermi level can be too high.", "The f shell of La is empty in the free atom, so its count is mixed in from other states, and its weight in the filled states and at the Fermi level depends much on the projection.", "The remaining notes are on the crystal's structure and ground state.", "r²SCAN puts the magnetic metals Cr, Fe and Co too low in energy beside many of their compounds, so one that has been made can seem unstable, most of all where that element is among its competing phases.", "r²SCAN can give a metal moments that are too large, or that the real one lacks, and can choose the wrong order."], "structure": {"cell": {"a": 5.255, "b": 12.853, "c": 7.147, "beta": 111.15}, "sites": [["La", "2a", 0, 0, 0], ["Cr", "2d", 0, 0.5, 0.5], ["Al", "2c", 0, 0, 0.5], ["Al", "4e", 0.25, 0.25, 0], ["Al", "8j", 0.1111, 0.3889, 0.2307], ["Al", "8j", 0.1926, 0.1743, 0.3609]], "relaxed_in": "r²SCAN", "starting_structure": "a calculated one from the Alexandria database"}, "values": {"filled_shells": {"La 5d": {"electrons_per_atom": 2.4, "centre_eV": -2.67, "lower_mark_eV": -6.4, "upper_mark_eV": -0.4}, "La 4f": {"electrons_per_atom": 0.2, "centre_eV": -1.33, "lower_mark_eV": -4.0, "upper_mark_eV": -0.2}, "Cr 3d": {"electrons_per_atom": 5.4, "centre_eV": -1.99, "lower_mark_eV": -4.2, "upper_mark_eV": -0.6}, "Al 3p": {"electrons_per_atom": 2.1, "centre_eV": -4.08, "lower_mark_eV": -8.4, "upper_mark_eV": -0.9}}, "states_at_the_fermi_level_per_eV_per_atom": 0.41, "mean_states_per_eV_per_atom_in_ranges_from_the_fermi_level": {"−1.5 to 0 eV": 0.43, "−0.3 to 0 eV": 0.42, "0 to 0.3 eV": 0.42, "0 to 1.5 eV": 0.5}, "shares_at_the_fermi_level_percent": {"Al 3p": 45, "Cr 3d": 17, "La 5d": 12, "La 4f": 2, "the rest": 24}, "states_at_the_fermi_level_per_eV_per_atom_of_its_element": {"La 5d": 0.61, "La 4f": 0.13, "Cr 3d": 0.91, "Al 3p": 0.22}}, "ground_state": {"method": "r²SCAN", "program": "our DFT code", "energy_above_hull_meV_per_atom": 26, "magnetic_order": "antiferromagnetic"}, "notes_on_the_results": {"notes": ["Within 1.5 eV of the Fermi level the density of states, per eV and atom and averaged over about 0.1 eV, is highest (0.63) at the upper end of that range. Within 1.5 eV of the Fermi level it is lowest (0.36) at −0.50 eV."]}, "run_times": {"this_property": ["Our DFT code, r²SCAN single point with density of states (26 atoms, 126 k-points, 700-point k-mesh for the density of states, spin-polarised): 81 s on 16 vCPUs (AMD EPYC)."]}}